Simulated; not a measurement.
{"formula": "LuVO3", "space_group": "Pnma", "property": "magnetic ordering temperature, exchange couplings and magnons", "method": {"name": "r²SCAN+U (U = 1 eV on V) fit to collinear orders' energies, with a classical Monte Carlo", "program": "The DFT code and UppASD 6.0.2", "known_error": "On oxides and fluorides with a U it was mostly too low, and came within a quarter of the measured ordering temperature for 7 of 9 in our first test but only 1 of 11 in a second, where it gave 0.1 to 2 times the measured one, and it was far too high for a ferromagnetic iodide."}, "notes": ["The couplings are from the energies of collinear orders, with the relaxed crystal held. 20 runs were made, in cells of up to 40 atoms. The k-meshes have 24 to 54 points.", "The Curie–Weiss temperature is much rougher than an ordering temperature, and can have the wrong sign where couplings compete.", "A coupling's neighbours are the number of such pairs that an atom of its first site has, on average.", "With the same couplings, quantum spins S would have mean-field and Curie–Weiss temperatures (S + 1)/S times as large as these classical ones.", "With a U the couplings and magnons may still be too strong. Classical spins order too low, which can hide that in the temperature.", "The remaining notes are on the crystal's structure and ground state.", "In our tests on oxides, the gap in r²SCAN with a U missed measured ones by 0.5 eV on average, and was about as often too wide as too narrow.", "r²SCAN+U can choose the wrong magnetic order, or give one to a crystal that really has none."], "caution": "Some of these results are doubtful; see the notes after them.", "structure": {"cell": {"a": 5.634, "b": 7.479, "c": 5.195}, "sites": [["Lu", "4c", 0.0737, 0.25, 0.4784], ["V", "4a", 0, 0, 0], ["O", "4c", 0.4494, 0.25, 0.6252], ["O", "8d", 0.1863, 0.5617, 0.6912]], "relaxed_in": "r²SCAN+U (U = 1 eV on V)", "starting_structure": "a calculated one from the Materials Project"}, "values": {"curie_temperature_K": 53, "mean_field_temperature_K": 71, "curie_weiss_temperature_K": 71, "model_keeps_the_order": true, "magnon_bandwidth_meV": 33, "spin_wave_stiffness_meV_Å2": 49, "exchange_stiffness_pJ_per_m": 0.72, "mean_spins_with_what_they_induce_μB": {"V": 2.0}, "chief_couplings": [{"pair": "V–V", "distance_Å": 3.74, "neighbours": 2, "J_meV": 2.16}, {"pair": "V–V", "distance_Å": 3.83, "neighbours": 4, "J_meV": 3.02}, {"pair": "V–V", "distance_Å": 5.35, "neighbours": 8, "J_meV": 0.25}]}, "measured": ["The measured magnetic order is antiferromagnetic, in a G-type pattern, by spherical neutron polarimetry, on a single crystal, at low temperature (Skoulatos et al., arXiv:1503.07081, 2015).", "The measured Néel temperature is 109 K, by magnetometry and heat capacity, on a single crystal (Tung et al., Journal of Science: Advanced Materials and Devices, 2016).", "A real order can be non-collinear, or repeat over a longer distance than any of the few arrangements that are calculated.", "Measured: Curie-Weiss temperature -220 K (distorted perovskite, annealed sample, magnetic susceptibility).", "Measured: Curie-Weiss temperature -250 K."], "ground_state": {"method": "r²SCAN+U", "program": "dft", "energy_above_hull_meV_per_atom": 0, "magnetic_order": "ferromagnetic"}, "notes_on_the_results": {"notes": ["They are fitted to E = −Σ J e·e over pairs of unit vectors, so a positive J favours parallel spins. There are 7 couplings, out to 6.4 Å, which take in those of longer bonds. Of the couplings, 3 are too small to tell from none, and taken as none. The fit misses the energies by 0.41 meV per spin, where those energies span 17 meV per spin. So large a misfit could hide weak couplings that matter, so the results are rough.", "All of one atom's couplings add up to: V +18.4 meV.", "In the model this order is stable against every small turn, so no spiral, canting or other order lies lower.", "The magnons are from linear spin-wave theory without anisotropy. Their stiffness is the geometric mean of three principal values that run from 44 to 56 meV Å²."]}, "run_times": {"this_property": ["r²SCAN+U single point, 4 runs (20 atoms, 54 k-points, spin-polarised): 50 to 75 s each on 4 vCPUs, summing to 3.9 min.", "r²SCAN+U single point, 16 runs (40 atoms, spin-polarised): from 25 s (24 k-points) to 2.0 min (3×3×3 k-mesh) on 16 vCPUs, summing to 16 min.", "UppASD, classical Heisenberg Monte Carlo temperature scan with the model's ground state and spin waves (4 spins and 28 couplings per cell, supercells of some thousands of spins): 33 s on 16 vCPUs (AMD EPYC).", "Together these used 4.7 vCPU-hours."]}}